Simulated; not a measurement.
{"formula": "CoV2S4", "space_group": "C2/m", "property": "surface energy and work function", "of": {"face": "(1 1 0)", "termination": "S, with V at 0.35 Å beneath it as cut"}, "method": {"name": "r²SCAN on a slab", "program": "dft", "known_error": "In our r²SCAN tests on four faces of Fe and Ni, work functions were 0.25 to 1.0 eV too low, and Fe's mean surface energy matched measurement; other magnets' are untested."}, "notes": ["The slab was started in the crystal's magnetic order, and no other was tried at the face.", "The surface stress is rough: in our test on one face of a metal, it went from 0.8 to 1.9 N/m with the mesh and the thickness.", "The moments are sizes, for each element's outermost atoms, however deep those lie. Each is within a sphere whose radius is about 0.4 of its atom's shortest bond, so a change in that bond at the face changes the value by that alone.", "The cut breaks 11.7 V–S (2.36 to 2.49 Å), 5.8 Co–S (2.47 Å) and 2.9 V–V (3.09 Å) bonds per nm², for the two new faces together.", "The slab is bare and stoichiometric. A learned potential (PET-OMat) chose its cut and starting positions, from which r²SCAN relaxed it. A reconstruction may have been missed, and no other thickness was tried.", "The remaining notes are on the crystal's structure and ground state.", "r²SCAN can give a metal moments that are too large, or that the real one lacks, and can choose the wrong order."], "caution": "The crystal's structure or ground state is in some doubt; see the notes after the results.", "structure": {"cell": {"a": 12.455, "b": 3.465, "c": 5.883, "beta": 116.81}, "sites": [["Co", "2a", 0, 0, 0], ["V", "4i", 0.2589, 0, 0.2915], ["S", "4i", 0.117, 0, 0.4502], ["S", "4i", 0.3641, 0, 0.0228]], "relaxed_in": "r²SCAN", "starting_structure": "a calculated one from the Materials Project", "slab": {"atoms": 28, "thickness_A": 13.2, "surface_cell": {"a": 5.88, "b": 6.46, "gamma": 115.8}}}, "values": {"surface_energy_J_per_m2": 0.73, "work_function_eV": 5.34, "tensile_surface_stress_averaged_over_directions_N_per_m": 0.7, "outer_atoms_move_out_from_slab_middle_A": {"S": 0.14}, "moment_within_spheres_of_topmost_atoms_μB": {"V": 0.85, "Co": 2.05}, "their_moment_within_spheres_in_the_crystal_μB": {"V": 1.56, "Co": 2.25}}, "ground_state": {"method": "r²SCAN", "program": "dft", "energy_above_hull_meV_per_atom": 30, "magnetic_order": "ferrimagnetic"}, "notes_on_the_results": {"notes": ["The remaining notes are on the crystal's structure and ground state.", "The ground state's bands, in r²SCAN, touch or overlap only slightly, and that functional can close a real gap."]}, "run_times": {"this_property": ["The learned potential PET-OMat, first guess at the structure, which DFT may not use (7 atoms): 9 s on 4 vCPUs (AMD EPYC).", "The learned potential PET-OMat, screening and relaxations of candidate slabs, 3 runs (at most 96 atoms): from 36 s (1 face) to 2.2 min (15 faces) on 16 vCPUs, summing to 3.6 min.", "r²SCAN relaxation in a fixed cell, 4 runs (spin-polarised, cell with vacuum): from 42 s (21 atoms, 66 k-points, 6 steps) to 73 s (28 atoms, 42 k-points, 7 steps) on 16 vCPUs, summing to 4.2 min.", "r²SCAN single point, 8 runs (spin-polarised): from 53 s (21 atoms, 144 k-points, cell with vacuum) to 2.5 min (28 atoms, 90 k-points, cell with vacuum) on 16 vCPUs, summing to 13 min.", "Together these used 5.6 vCPU-hours.", "These runs were for 4 cuts of its faces together."]}}